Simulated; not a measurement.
{"formula": "Ba4Cr2US9", "space_group": "P321", "property": "electric field gradients and quadrupole couplings", "method": {"name": "r²SCAN+rVV10", "program": "dft", "known_error": "In our tests on 74 crystals, none a known magnet or with a U, 83 quadrupole couplings lay typically 10% from the measured ones, but small ones can be far off, and in four salts with nearly degenerate d orbitals Fe's Mössbauer splittings were mostly 1.6 to 3 times too large."}, "notes": ["The gradients are for atoms at rest. Vzz is the tensor's principal value of largest size. A coupling is the size of eQVzz/h, for the isotope's tabulated quadrupole moment Q (Stone, IAEA, INDC(NDS)-0833, 2021). A site's number counts its element's sites in the structure's order.", "Spin–orbit coupling is left out, which can move the gradients at and beside U. In our tests it moved some heavy elements' by next to nothing, and Bi's in Bi₂Se₃ by over half.", "The remaining notes are on the crystal's structure and ground state.", "A partly filled 5f shell has several states in r²SCAN, and a calculation can end in one that is up to 0.1 eV per atom above the lowest, with another gap and another ranking of the magnetic orders.", "The ground state's moments on uranium are the spins alone, without the orbital moments that spin–orbit coupling brings. The real moments on uranium, and their order, may be quite different, or they may vanish.", "r²SCAN puts the filled 5f levels of uranium too high and the empty ones too low, so the real gap may be much wider than r²SCAN's.", "r²SCAN+rVV10 can choose the wrong magnetic order, or give one to a crystal that really has none."], "caution": "Some of these results are doubtful; see the notes after them.", "values": {"sites": {"Ba1": {"Vzz_1e21_V_per_m2": 6.29, "asymmetry": 0.35, "isotope": "137Ba", "quadrupole_coupling_size_MHz": 35.9, "highest_NQR_line_MHz": 18.3}, "Ba2": {"Vzz_1e21_V_per_m2": 4.59, "asymmetry": 0.8, "isotope": "137Ba", "quadrupole_coupling_size_MHz": 26.2, "highest_NQR_line_MHz": 14.4}, "Ba3": {"Vzz_1e21_V_per_m2": 4.98, "asymmetry": 0.44, "isotope": "137Ba", "quadrupole_coupling_size_MHz": 28.4, "highest_NQR_line_MHz": 14.7}, "Cr1": {"Vzz_1e21_V_per_m2": 0.83, "asymmetry": 0.72, "isotope": "53Cr", "quadrupole_coupling_size_MHz": 3.03, "highest_NQR_line_MHz": 1.64}, "Cr2": {"Vzz_1e21_V_per_m2": -0.75, "asymmetry": 0.05, "isotope": "53Cr", "quadrupole_coupling_size_MHz": 2.71, "highest_NQR_line_MHz": 1.35}, "Cr3": {"Vzz_1e21_V_per_m2": -0.76, "asymmetry": 0.03, "isotope": "53Cr", "quadrupole_coupling_size_MHz": 2.77, "highest_NQR_line_MHz": 1.38}, "U1": {"Vzz_1e21_V_per_m2": null}, "U2": {"Vzz_1e21_V_per_m2": null}, "S1": {"Vzz_1e21_V_per_m2": -5.53, "asymmetry": 0.01, "isotope": "33S", "quadrupole_coupling_size_MHz": 9.28, "highest_NQR_line_MHz": 4.64}, "S2": {"Vzz_1e21_V_per_m2": 3.58, "asymmetry": 0.22, "Vzz_axis": "towards a neighbouring Cr", "isotope": "33S", "quadrupole_coupling_size_MHz": 6.01, "highest_NQR_line_MHz": 3.03}, "S3": {"Vzz_1e21_V_per_m2": -5.88, "asymmetry": 0.34, "Vzz_axis": "at right angles to c", "isotope": "33S", "quadrupole_coupling_size_MHz": 9.87, "highest_NQR_line_MHz": 5.03}, "S4": {"Vzz_1e21_V_per_m2": 3.87, "asymmetry": 0.45, "Vzz_axis": "towards a neighbouring Cr", "isotope": "33S", "quadrupole_coupling_size_MHz": 6.49, "highest_NQR_line_MHz": 3.35}, "S5": {"Vzz_1e21_V_per_m2": 4.04, "asymmetry": 0.16, "Vzz_axis": "towards a neighbouring Cr", "isotope": "33S", "quadrupole_coupling_size_MHz": 6.77, "highest_NQR_line_MHz": 3.4}}}, "structure": {"cell": {"a": 11.933, "c": 9.596}, "sites": [["Ba", "3e", 0.3737, 0, 0], ["Ba", "3f", 0.3196, 0, 0.5], ["Ba", "6g", 0.0431, 0.7042, 0.2508], ["Cr", "2c", 0, 0, 0.3468], ["Cr", "2d", "1/3", "2/3", 0.1034], ["Cr", "2d", "1/3", "2/3", 0.4146], ["U", "1a", 0, 0, 0], ["U", "2d", "1/3", "2/3", 0.7542], ["S", "3f", 0.8441, 0, 0.5], ["S", "6g", 0.0166, 0.1738, 0.8062], ["S", "6g", 0.1638, 0.5177, 0.2599], ["S", "6g", 0.1773, 0.6804, 0.5637], ["S", "6g", 0.1791, 0.6877, 0.9514]], "relaxed_in": "r²SCAN+rVV10", "starting_structure": "a calculated one from the Materials Project"}, "ground_state": {"method": "r²SCAN+rVV10", "program": "dft", "energy_above_hull_meV_per_atom": 0, "magnetic_order": "antiferromagnetic"}, "notes_on_the_results": {"notes": ["In 10²¹ V/m², Vzz comes out as −41.2 (asymmetry 0.63) at U1 and −49.8 (asymmetry 0.00) at U2. That isn't given as a value, since the f shell may be partly filled, and this calculation can't be relied on for which of its orbitals are filled.", "By Löwdin's projections, S1's p orbital along the axis of Vzz holds 1.67 electrons, and the two across it 1.52 each on average; S3's p orbital along the axis of Vzz holds 1.67 electrons, and the two across it 1.55 each on average; S5's p orbital along the axis of Vzz holds 1.52 electrons, and the two across it 1.59 each on average. These counts move charge from anions to cations, so they compare only between sites with like neighbours, and to about 0.03 electron. In our tests an imbalance of under 0.2 electron followed the gradient poorly.", "The gradients are those of the magnetic state, whose order, uneven filling of the orbitals or slight distortion can give a site a gradient or an asymmetry that the structure's symmetry forbids. Where it makes a site's atoms differ, the largest is given. Vzz runs from −5.53 to −5.26 at S1, from +6.10 to +6.29 at Ba1 and from +4.27 to +4.59 at Ba2. An NQR line leaves out the hyperfine field of that order, which would split it.", "Where the asymmetry is near 1, Vzz's sign and axis say little.", "The remaining notes are on the crystal's structure and ground state.", "In its magnetic order, a distortion shifts atoms by up to 0.03 Å, which is averaged out in the structure that is given.", "The ground state's band edges weren't searched for again with spin–orbit coupling, so its gap with that may be too wide."]}, "run_times": {"this_property": ["r²SCAN+rVV10 single point with electric field gradients, 3 runs (96 atoms, 24 k-points, spin-polarised): 45 min to 1.8 h each on 16 vCPUs (AMD EPYC), summing to 4.1 h.", "r²SCAN+rVV10 single point with electric field gradients, with its SCF unconverged (96 atoms, 24 k-points, spin-polarised): 2.1 h on 16 vCPUs (AMD EPYC).", "r²SCAN+rVV10 single point (96 atoms, 24 k-points, spin-polarised): 1.8 h on 16 vCPUs (AMD EPYC).", "Together these used 128 vCPU-hours."]}}